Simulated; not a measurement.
{"formula": "Li3Sc2HfS6", "space_group": "C2/m", "property": "electric field gradients and quadrupole couplings", "method": {"name": "r²SCAN", "program": "dft", "known_error": "In our tests on 74 crystals, 83 quadrupole couplings of various elements lay typically 10% from the measured ones, and within 25% four times in five, though small ones can be far off."}, "notes": ["The gradients are for atoms at rest. Vzz is the tensor's principal value of largest size. A coupling is the size of eQVzz/h, for the isotope's tabulated quadrupole moment Q (Stone, IAEA, INDC(NDS)-0833, 2021). A site's number counts its element's sites in the structure's order.", "Spin–orbit coupling is left out, which can move the gradients at and beside Hf. In our tests it moved some heavy elements' by next to nothing, and Bi's in Bi₂Se₃ by over half."], "caution": "Some of these results are doubtful; see the notes after them.", "structure": {"cell": {"a": 6.332, "b": 10.967, "c": 6.465, "beta": 109.08}, "sites": [["Li", "2a", 0, 0, 0], ["Li", "4g", 0, 0.3338, 0], ["Sc", "4h", 0, 0.1668, 0.5], ["Hf", "2d", 0, 0.5, 0.5], ["S", "4i", 0.2515, 0, 0.7427], ["S", "8j", 0.2459, 0.3353, 0.7434]], "relaxed_in": "r²SCAN", "starting_structure": "a calculated one from the Alexandria database"}, "values": {"sites": {"Li1": {"Vzz_1e21_V_per_m2": 0.02}, "Li2": {"Vzz_1e21_V_per_m2": -0.01}, "Sc": {"Vzz_1e21_V_per_m2": -0.41, "asymmetry": 0.08, "Vzz_axis": "at 53° to its shortest bond (to S)", "isotope": "45Sc", "quadrupole_coupling_size_MHz": 2.18, "highest_NQR_line_MHz": 0.466}, "Hf": {"Vzz_1e21_V_per_m2": -2.84, "asymmetry": 0.02, "isotope": "177Hf", "quadrupole_coupling_size_MHz": 231, "highest_NQR_line_MHz": 49.5}, "S1": {"Vzz_1e21_V_per_m2": 0.55, "asymmetry": 0.66, "isotope": "33S", "quadrupole_coupling_size_MHz": 0.923, "highest_NQR_line_MHz": 0.493}, "S2": {"Vzz_1e21_V_per_m2": 0.53, "asymmetry": 0.51, "isotope": "33S", "quadrupole_coupling_size_MHz": 0.896, "highest_NQR_line_MHz": 0.467}}}, "ground_state": {"method": "r²SCAN", "program": "dft", "energy_above_hull_meV_per_atom": 10, "magnetic_order": "none"}, "notes_on_the_results": {"notes": ["At Li1, Li2, Hf, S1 and S2, a coarser mesh of k-points may change the gradient by up to a quarter, or by 0.04 × 10²¹ V/m² where it is small.", "At Li1 the asymmetry comes out as 0.52, and 7Li's coupling and highest NQR line as 0.021 and 0.011 MHz. Only Vzz is given as a value, and it shows only that the gradient is near zero, since in a metal so small a one may be mostly the k-mesh's noise.", "At Li2 the asymmetry comes out as 0.75, and 7Li's coupling and highest NQR line as 0.012 and 0.006 MHz. Only Vzz is given as a value, and it shows only that the gradient is near zero, since in a metal so small a one may be mostly the k-mesh's noise.", "The remaining notes are on the crystal's structure and ground state.", "The ground state's Fermi level lies about 0.6 eV above a gap of about 1.8 eV, with 1 electron between them for every 12 atoms."]}, "run_times": {"this_property": ["r²SCAN single point with electric field gradients, 2 runs (12 atoms): 16 s (864 k-points) and 17 s (8×8×8 k-mesh) on 16 vCPUs (Intel Xeon)."]}}